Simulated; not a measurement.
{"formula": "GdOBr", "space_group": "P4/nmm", "property": "one free layer's structure and bands, and the energy to peel it off the crystal", "method": {"name": "r²SCAN+rVV10, with HSE06 for the gap that is marked so", "program": "dft", "known_error": "Layers with moments or a Hubbard U are all but untested against measurement, and in our tests of r²SCAN+rVV10 on others its exfoliation energies lay within the wide scatter of measurements for three crystals and 35% under the one measurement for a fourth, the gaps of 11 monolayers were on average a fifth narrower than tunnelling spectra give on a substrate (which itself narrows them), and the ionisation energies of three dichalcogenides were within 0.15 eV of the usual values on a substrate, so that with the narrow gaps their affinities came out 0.4 to 0.6 eV too large, while wide-gap BN's ionisation energy was 1.5 eV too small. Those tests were all without HSE06."}, "notes": ["The layer's values leave out spin–orbit coupling.", "The free layer keeps the order of spins that it has within the crystal, and no other was tried.", "The shortest contact between the crystal's layers is Br–Br.", "The layer was relaxed with about 14 Å of vacuum between its images, keeping its symmetry, and wasn't tested for distortions or unstable vibrations. Its cell is converged to about 0.3% by its stress, with any steps made between relaxations in fixed cells.", "The space group and the ground state are the bulk crystal's, as are the sizes of the errors in the later notes, though their warnings about the method hold for the layer too.", "The remaining notes are on the crystal's structure and ground state.", "The gap in r²SCAN+rVV10 is typically 20 to 30% too narrow, by our tests.", "r²SCAN+rVV10 can choose the wrong magnetic order, or give one to a crystal that really has none."], "caution": "Some of these results are doubtful; see the notes after them.", "values": {"exfoliation_energy_meV_per_Å2": 18.9, "exfoliation_energy_meV_per_atom": 47, "layer_band_gap_eV": 4.45, "layer_gap_is_direct": true, "layer_valence_top_at": "Γ", "layer_conduction_bottom_at": "Γ", "layer_band_gap_hse06_eV": 5.94, "layer_ionisation_energy_eV": 7.52, "layer_electron_affinity_eV": 3.07, "layer_magnetic_order": "antiferromagnetic", "layer_thickness_between_outermost_nuclei_Å": 5.61, "layer_strain_when_freed_percent": -0.6, "layer_spacing_in_the_crystal_Å": 8.09, "shortest_contact_between_layers_Å": 3.77}, "structure": {"free_layer": {"layer_group_in_its_standard_setting": "p4/nmm", "cell": {"a": 3.86, "b": 3.86, "gamma": 90.0}, "columns": ["element", "x", "y", "height_Å", "moment_within_its_sphere_μB"], "atoms": [["Gd", 0.5, 0.5, -1.169, -6.84], ["Gd", 0.0, 0.0, 1.169, 6.84], ["O", 0.0, 0.5, 0.0, 0.0], ["O", 0.5, 0.0, 0.0, 0.0], ["Br", 0.0, 0.0, -2.804, 0.01], ["Br", 0.5, 0.5, 2.804, -0.01]], "relaxed_in": "r²SCAN+rVV10"}, "bulk_crystal": {"origin_choice": 2, "cell": {"a": 3.883, "c": 8.094}, "sites": [["Gd", "2c", 0.25, 0.25, 0.1434], ["O", "2a", 0.75, 0.25, 0], ["Br", "2c", 0.25, 0.25, 0.6596]], "relaxed_in": "r²SCAN+rVV10", "starting_structure": "a calculated one from the Materials Project"}}, "ground_state": {"method": "r²SCAN+rVV10", "program": "dft", "energy_above_hull_meV_per_atom": 0, "magnetic_order": "antiferromagnetic"}, "notes_on_the_results": {"notes": ["Where the edges lie is less sure than the gap, since other valleys may come close.", "In HSE06, by the DFT code, at the same positions and without spin–orbit coupling, the layer's gap is 5.94 eV. The crystal's gap in HSE06 is 5.56 eV."]}, "run_times": {"this_property": ["r²SCAN+rVV10 single point, 4 runs (6 atoms, spin-polarised): from 12 s to 18 s (both of those: 144 k-points) on 4 vCPUs (AMD EPYC), summing to 56 s.", "r²SCAN+rVV10 relaxation in a fixed cell, 3 runs (6 atoms, 36 k-points, spin-polarised, cell with vacuum, 5 steps): 16 to 17 s each on 4 vCPUs (AMD EPYC), summing to 50 s.", "r²SCAN+rVV10 single point with band energies, 2 runs (6 atoms, 36 k-points, spin-polarised, cell with vacuum): 20 s (bands at 6 k-points) and 40 s (bands at 40 k-points) on 4 vCPUs (AMD EPYC).", "HSE06 single point with band energies, 2 runs (6 atoms, spin-polarised): 25 s (25 k-points, bands at 4 k-points, cell with vacuum) and 27 s (75 k-points, bands at 1 k-point) on 16 vCPUs (AMD EPYC).", "Together these used 25 vCPU-minutes."]}}